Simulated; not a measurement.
{"formula": "Sr2AgAl7", "space_group": "P4mm", "property": "electric field gradients and quadrupole couplings", "method": {"name": "r²SCAN", "program": "dft", "known_error": "In our tests on 74 crystals, 83 quadrupole couplings of various elements lay typically 10% from the measured ones, and within 25% four times in five, though small ones can be far off."}, "notes": ["The gradients are for atoms at rest. Vzz is the tensor's principal value of largest size. A coupling is the size of eQVzz/h, for the isotope's tabulated quadrupole moment Q (Stone, IAEA, INDC(NDS)-0833, 2021). A site's number counts its element's sites in the structure's order."], "caution": "Some of these results are doubtful; see the notes after them.", "structure": {"cell": {"a": 4.331, "c": 11.661}, "sites": [["Sr", "1a", 0, 0, 0], ["Sr", "1b", 0.5, 0.5, 0.4996], ["Ag", "1a", 0, 0, 0.3835], ["Al", "1a", 0, 0, 0.6098], ["Al", "1b", 0.5, 0.5, 0.1126], ["Al", "1b", 0.5, 0.5, 0.8855], ["Al", "2c", 0.5, 0, 0.2494], ["Al", "2c", 0.5, 0, 0.7492]], "relaxed_in": "r²SCAN", "starting_structure": "a guess, made by putting other elements into another crystal's structure, and relaxing or resizing it with learned potentials"}, "values": {"sites": {"Sr1": {"Vzz_1e21_V_per_m2": 1.9, "asymmetry": 0.0, "isotope": "87Sr", "quadrupole_coupling_size_MHz": 14.0, "highest_NQR_line_MHz": 2.33}, "Sr2": {"Vzz_1e21_V_per_m2": 3.07, "asymmetry": 0.0, "isotope": "87Sr", "quadrupole_coupling_size_MHz": 22.6, "highest_NQR_line_MHz": 3.77}, "Ag": {"Vzz_1e21_V_per_m2": -7.03, "asymmetry": 0.0}, "Al1": {"Vzz_1e21_V_per_m2": -1.55, "asymmetry": 0.0, "Vzz_axis": "along c (towards a neighbouring Ag)", "isotope": "27Al", "quadrupole_coupling_size_MHz": 5.49, "highest_NQR_line_MHz": 1.65}, "Al2": {"Vzz_1e21_V_per_m2": -0.44, "asymmetry": 0.0, "Vzz_axis": "along c (towards a neighbouring Al)", "isotope": "27Al", "quadrupole_coupling_size_MHz": 1.56, "highest_NQR_line_MHz": 0.468}, "Al3": {"Vzz_1e21_V_per_m2": -1.01, "asymmetry": 0.0, "Vzz_axis": "along c (towards a neighbouring Al)", "isotope": "27Al", "quadrupole_coupling_size_MHz": 3.58, "highest_NQR_line_MHz": 1.07}, "Al4": {"Vzz_1e21_V_per_m2": -1.66, "asymmetry": 0.23, "Vzz_axis": "along c", "isotope": "27Al", "quadrupole_coupling_size_MHz": 5.88, "highest_NQR_line_MHz": 1.75}, "Al5": {"Vzz_1e21_V_per_m2": -1.8, "asymmetry": 0.04, "Vzz_axis": "along c", "isotope": "27Al", "quadrupole_coupling_size_MHz": 6.38, "highest_NQR_line_MHz": 1.91}}}, "ground_state": {"method": "r²SCAN", "program": "dft", "energy_above_hull_meV_per_atom": 0, "magnetic_order": "none"}, "notes_on_the_results": {"notes": ["By Löwdin's projections, Al1's p orbital along the axis of Vzz holds 0.89 electrons, and the two across it 0.73 each on average; Al4's p orbital along the axis of Vzz holds 0.87 electrons, and the two across it 0.69 each on average; Al5's p orbital along the axis of Vzz holds 0.80 electrons, and the two across it 0.65 each on average. These counts move charge from anions to cations, so they compare only between sites with like neighbours, and to about 0.03 electron. In our tests an imbalance of under 0.2 electron followed the gradient poorly.", "At Sr1, Sr2 and Ag, a coarser mesh of k-points may change the gradient by up to a quarter, or by 0.04 × 10²¹ V/m² where it is small.", "The remaining notes are on the crystal's structure and ground state.", "Learned potentials relaxed some other structures of this formula and put them higher, and DFT didn't calculate them, so one may still be lower."]}, "run_times": {"this_property": ["r²SCAN single point with electric field gradients, 2 runs (10 atoms): 9 s (864 k-points) and 13 s (1,960 k-points) on 16 vCPUs (AMD EPYC).", "r²SCAN single point (10 atoms, 384 k-points): 16 s on 4 vCPUs (AMD EPYC).", "Together these used 6.9 vCPU-minutes."]}}